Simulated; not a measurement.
{"series": "A free film of rock salt (Fm-3m) AlN with (110) faces, 10 layers of cations thick, in a 2×2 cell, at its crystal's own lattice, with both faces ended alike", "what_changes": "the ending", "about": "These values are gathered from the members' own records, and the series may have further members that aren't given here. A pair of members is compared in the methods that have both. The methods disagree on it if two put it in opposite orders, each by more than any stated margin, and it's otherwise too close to tell if one is within that margin. Signs are counted likewise. A percentage is null where the mean size is within the margin. Agreement between methods doesn't show that they're right.", "quantities": [{"quantity": "the mean surface energy of its two faces, against free H2O at 0 K, in J/m²", "methods_and_checks": ["Single points, in VASP unless another code is named, on r²SCAN+rVV10 structures that the learned potential PET-MAD searched, at 0 K with static nuclei. One-shot HSE06 is HSE06's energy and levels on r²SCAN+rVV10's orbitals, without self-consistency. r²SCAN+rVV10's adsorption energies of water, with no vibrations, against 10 heats measured on oxides' powders: 39% off on average (our mark is 25%), and 10 are too large in size; the changes between them are 59% off (mark 50%), and 26 of 33 go the right way. This missed our marks. r²SCAN+rVV10's adsorption energies of water and ammonia, with no vibrations, against 6 from thermal desorption off single faces of TiO2 and MgO: 24% off on average (our mark is 25%), and 5 are too large in size; the changes between them are 40% off (mark 50%), and 6 of 6 go the right way. This met our marks. r²SCAN+rVV10's surface energies with water, against 7 measured on powders: 62% off on average (our mark is 25%), and 0 are too large in size; the changes between them are 92% off (mark 50%), and 13 of 17 go the right way. This missed our marks. A search with twice the effort, from another seed, found a lower form, by over 0.02 J/m², in 3 of 34 films with an ending or moved ions that keep their phase. The largest gain was 0.09 J/m², or 8% of their mean surface energy. The records give the forms so found, but a film with no such start may have missed as much."], "members": [{"member": "2 × (H2O taken up) on each face", "r²SCAN+rVV10": 0.452, "r²SCAN": 0.266, "PBEsol": 0.372, "LDA": 0.278, "one-shot HSE06": 0.385}, {"member": "5 × (H2O taken up) on each face", "note": "Some of its molecules are on no cation, and its levels depend on how those are turned, so they aren't compared.", "r²SCAN+rVV10": -2.729, "r²SCAN": -2.773, "PBEsol": -2.45, "LDA": -2.921, "one-shot HSE06": -2.41}], "agreement": {"margin": 0.02, "all methods": {"on_each_member's_sign": {"agree": 2, "disagree": 0}, "on_each_pair's_order": {"agree": 1, "disagree": 0}}, "r²SCAN against r²SCAN+rVV10": {"on_each_member's_sign": {"agree": 2, "disagree": 0}, "on_each_pair's_order": {"agree": 1, "disagree": 0}, "mean_difference": -0.115, "mean_absolute_difference_as_percent_of_the_mean_size": 7.2, "mean_absolute_difference_in_changes_between_members_as_percent_of_their_mean_size": 4.5}, "PBEsol against r²SCAN+rVV10": {"on_each_member's_sign": {"agree": 2, "disagree": 0}, "on_each_pair's_order": {"agree": 1, "disagree": 0}, "mean_difference": 0.0995, "mean_absolute_difference_as_percent_of_the_mean_size": 11.3, "mean_absolute_difference_in_changes_between_members_as_percent_of_their_mean_size": 11.3}, "LDA against r²SCAN+rVV10": {"on_each_member's_sign": {"agree": 2, "disagree": 0}, "on_each_pair's_order": {"agree": 1, "disagree": 0}, "mean_difference": -0.183, "mean_absolute_difference_as_percent_of_the_mean_size": 11.5, "mean_absolute_difference_in_changes_between_members_as_percent_of_their_mean_size": 0.6}, "one-shot HSE06 against r²SCAN+rVV10": {"on_each_member's_sign": {"agree": 2, "disagree": 0}, "on_each_pair's_order": {"agree": 1, "disagree": 0}, "mean_difference": 0.126, "mean_absolute_difference_as_percent_of_the_mean_size": 12.1, "mean_absolute_difference_in_changes_between_members_as_percent_of_their_mean_size": 12.1}}}, {"quantity": "the film's energy over the compound's usual crystal, against free H2O at 0 K, in meV per cation", "methods_and_checks": ["Single points, in VASP unless another code is named, on r²SCAN+rVV10 structures that the learned potential PET-MAD searched, at 0 K with static nuclei. One-shot HSE06 is HSE06's energy and levels on r²SCAN+rVV10's orbitals, without self-consistency. r²SCAN+rVV10's adsorption energies of water, with no vibrations, against 10 heats measured on oxides' powders: 39% off on average (our mark is 25%), and 10 are too large in size; the changes between them are 59% off (mark 50%), and 26 of 33 go the right way. This missed our marks. r²SCAN+rVV10's adsorption energies of water and ammonia, with no vibrations, against 6 from thermal desorption off single faces of TiO2 and MgO: 24% off on average (our mark is 25%), and 5 are too large in size; the changes between them are 40% off (mark 50%), and 6 of 6 go the right way. This met our marks. r²SCAN+rVV10's surface energies with water, against 7 measured on powders: 62% off on average (our mark is 25%), and 0 are too large in size; the changes between them are 92% off (mark 50%), and 13 of 17 go the right way. This missed our marks. A search with twice the effort, from another seed, found a lower form, by over 0.02 J/m², in 3 of 34 films with an ending or moved ions that keep their phase. The largest gain was 0.09 J/m², or 8% of their mean surface energy. The records give the forms so found, but a film with no such start may have missed as much."], "members": [{"member": "2 × (H2O taken up) on each face", "r²SCAN+rVV10": 354.0, "r²SCAN": 369.2, "PBEsol": 260.5, "LDA": 227.9, "one-shot HSE06": 369.6}, {"member": "5 × (H2O taken up) on each face", "note": "Some of its molecules are on no cation, and its levels depend on how those are turned, so they aren't compared.", "r²SCAN+rVV10": -102.1, "r²SCAN": -66.5, "PBEsol": -144.0, "LDA": -230.6, "one-shot HSE06": -31.1}], "agreement": {"margin": 3.0, "all methods": {"on_each_member's_sign": {"agree": 2, "disagree": 0}, "on_each_pair's_order": {"agree": 1, "disagree": 0}}, "r²SCAN against r²SCAN+rVV10": {"on_each_member's_sign": {"agree": 2, "disagree": 0}, "on_each_pair's_order": {"agree": 1, "disagree": 0}, "mean_difference": 25.4, "mean_absolute_difference_as_percent_of_the_mean_size": 11.1, "mean_absolute_difference_in_changes_between_members_as_percent_of_their_mean_size": 4.5}, "PBEsol against r²SCAN+rVV10": {"on_each_member's_sign": {"agree": 2, "disagree": 0}, "on_each_pair's_order": {"agree": 1, "disagree": 0}, "mean_difference": -67.7, "mean_absolute_difference_as_percent_of_the_mean_size": 29.7, "mean_absolute_difference_in_changes_between_members_as_percent_of_their_mean_size": 11.3}, "LDA against r²SCAN+rVV10": {"on_each_member's_sign": {"agree": 2, "disagree": 0}, "on_each_pair's_order": {"agree": 1, "disagree": 0}, "mean_difference": -127.0, "mean_absolute_difference_as_percent_of_the_mean_size": 55.8, "mean_absolute_difference_in_changes_between_members_as_percent_of_their_mean_size": 0.5}, "one-shot HSE06 against r²SCAN+rVV10": {"on_each_member's_sign": {"agree": 2, "disagree": 0}, "on_each_pair's_order": {"agree": 1, "disagree": 0}, "mean_difference": 43.3, "mean_absolute_difference_as_percent_of_the_mean_size": 19.0, "mean_absolute_difference_in_changes_between_members_as_percent_of_their_mean_size": 12.1}}}, {"quantity": "the film's gap, in eV", "methods_and_checks": ["Single points, in VASP unless another code is named, on r²SCAN+rVV10 structures that the learned potential PET-MAD searched, at 0 K with static nuclei. One-shot HSE06 is HSE06's energy and levels on r²SCAN+rVV10's orbitals, without self-consistency. The crystals' ionisation energies in HSE06, one-shot or self-consistent, against 9 from photoemission on oxides and GaN: 7% off on average (our mark is 10%), and 3 are too large in size; the changes between them are 71% off (mark 50%), and 24 of 27 go the right way. This missed our marks. A search with twice the effort, from another seed, found a lower form, by over 0.02 J/m², in 3 of 34 films with an ending or moved ions that keep their phase. The largest gain was 0.09 J/m², or 8% of their mean surface energy. The records give the forms so found, but a film with no such start may have missed as much. With hydrogen on the faces, the levels depend on which of several nearly tied arrangements is lowest. In 33 of our first 94 watered films with several forms, those within 0.1 eV of each other differed by over 0.5 eV in the vacuum's step, and by up to 1.9 eV, or 30% of an ionisation energy. One-shot gaps are wider than self-consistent ones by 10% in TiO2, 32% in CeO2, and within 5% of them in our other compounds that had both."], "members": [{"member": "2 × (H2O taken up) on each face", "r²SCAN+rVV10": 2.61, "one-shot HSE06": 3.3}, {"member": "5 × (H2O taken up) on each face", "note": "Some of its molecules are on no cation, and its levels depend on how those are turned, so they aren't compared."}, {"member": "2 × (HF taken up) on each face", "r²SCAN+rVV10": 2.75, "one-shot HSE06": 3.52}], "agreement": {"margin": 0.05, "one-shot HSE06 against r²SCAN+rVV10": {"on_each_member's_sign": {"agree": 2, "disagree": 0}, "on_each_pair's_order": {"agree": 1, "disagree": 0}, "mean_difference": 0.73, "mean_absolute_difference_as_percent_of_the_mean_size": 27.2, "mean_absolute_difference_in_changes_between_members_as_percent_of_their_mean_size": 57.1}}}, {"quantity": "the crystal's ionisation energy through the film's faces, as their mean, in eV", "methods_and_checks": ["Single points, in VASP unless another code is named, on r²SCAN+rVV10 structures that the learned potential PET-MAD searched, at 0 K with static nuclei. One-shot HSE06 is HSE06's energy and levels on r²SCAN+rVV10's orbitals, without self-consistency. The crystals' ionisation energies in HSE06, one-shot or self-consistent, against 9 from photoemission on oxides and GaN: 7% off on average (our mark is 10%), and 3 are too large in size; the changes between them are 71% off (mark 50%), and 24 of 27 go the right way. This missed our marks. A search with twice the effort, from another seed, found a lower form, by over 0.02 J/m², in 3 of 34 films with an ending or moved ions that keep their phase. The largest gain was 0.09 J/m², or 8% of their mean surface energy. The records give the forms so found, but a film with no such start may have missed as much. With hydrogen on the faces, the levels depend on which of several nearly tied arrangements is lowest. In 33 of our first 94 watered films with several forms, those within 0.1 eV of each other differed by over 0.5 eV in the vacuum's step, and by up to 1.9 eV, or 30% of an ionisation energy. One-shot gaps are wider than self-consistent ones by 10% in TiO2, 32% in CeO2, and within 5% of them in our other compounds that had both."], "members": [{"member": "2 × (H2O taken up) on each face", "r²SCAN+rVV10": 3.84, "one-shot HSE06": 4.39}, {"member": "5 × (H2O taken up) on each face", "note": "Some of its molecules are on no cation, and its levels depend on how those are turned, so they aren't compared."}, {"member": "2 × (HF taken up) on each face", "r²SCAN+rVV10": 5.26, "one-shot HSE06": 5.81}], "agreement": {"margin": 0.05, "one-shot HSE06 against r²SCAN+rVV10": {"on_each_member's_sign": {"agree": 2, "disagree": 0}, "on_each_pair's_order": {"agree": 1, "disagree": 0}, "mean_difference": 0.55, "mean_absolute_difference_as_percent_of_the_mean_size": 12.1, "mean_absolute_difference_in_changes_between_members_as_percent_of_their_mean_size": 0.0}}}, {"quantity": "the energy of the change from the bare film, against free H2O at 0 K, in eV for each (H2O taken up)", "methods_and_checks": ["Single points, in VASP unless another code is named, on r²SCAN+rVV10 structures that the learned potential PET-MAD searched, at 0 K with static nuclei. One-shot HSE06 is HSE06's energy and levels on r²SCAN+rVV10's orbitals, without self-consistency. r²SCAN+rVV10's adsorption energies of water, with no vibrations, against 10 heats measured on oxides' powders: 39% off on average (our mark is 25%), and 10 are too large in size; the changes between them are 59% off (mark 50%), and 26 of 33 go the right way. This missed our marks. r²SCAN+rVV10's adsorption energies of water and ammonia, with no vibrations, against 6 from thermal desorption off single faces of TiO2 and MgO: 24% off on average (our mark is 25%), and 5 are too large in size; the changes between them are 40% off (mark 50%), and 6 of 6 go the right way. This met our marks. r²SCAN+rVV10's surface energies with water, against 7 measured on powders: 62% off on average (our mark is 25%), and 0 are too large in size; the changes between them are 92% off (mark 50%), and 13 of 17 go the right way. This missed our marks. A search with twice the effort, from another seed, found a lower form, by over 0.02 J/m², in 3 of 34 films with an ending or moved ions that keep their phase. The largest gain was 0.09 J/m², or 8% of their mean surface energy. The records give the forms so found, but a film with no such start may have missed as much."], "members": [{"member": "2 × (H2O taken up) on each face", "r²SCAN+rVV10": -4.823, "r²SCAN": -4.705, "PBEsol": -4.377, "LDA": -4.75, "one-shot HSE06": -4.505}, {"member": "5 × (H2O taken up) on each face", "note": "Some of its molecules are on no cation, and its levels depend on how those are turned, so they aren't compared.", "r²SCAN+rVV10": -3.753, "r²SCAN": -3.625, "PBEsol": -3.369, "LDA": -3.734, "one-shot HSE06": -3.405}], "agreement": {"margin": 0.03, "all methods": {"on_each_member's_sign": {"agree": 2, "disagree": 0}, "on_each_pair's_order": {"agree": 1, "disagree": 0}}, "r²SCAN against r²SCAN+rVV10": {"on_each_member's_sign": {"agree": 2, "disagree": 0}, "on_each_pair's_order": {"agree": 1, "disagree": 0}, "mean_difference": 0.123, "mean_absolute_difference_as_percent_of_the_mean_size": 2.9, "mean_absolute_difference_in_changes_between_members_as_percent_of_their_mean_size": 0.9}, "PBEsol against r²SCAN+rVV10": {"on_each_member's_sign": {"agree": 2, "disagree": 0}, "on_each_pair's_order": {"agree": 1, "disagree": 0}, "mean_difference": 0.415, "mean_absolute_difference_as_percent_of_the_mean_size": 9.7, "mean_absolute_difference_in_changes_between_members_as_percent_of_their_mean_size": 5.8}, "LDA against r²SCAN+rVV10": {"on_each_member's_sign": {"agree": 2, "disagree": 0}, "on_each_pair's_order": {"agree": 1, "disagree": 0}, "mean_difference": 0.046, "mean_absolute_difference_as_percent_of_the_mean_size": 1.1, "mean_absolute_difference_in_changes_between_members_as_percent_of_their_mean_size": 5.0}, "one-shot HSE06 against r²SCAN+rVV10": {"on_each_member's_sign": {"agree": 2, "disagree": 0}, "on_each_pair's_order": {"agree": 1, "disagree": 0}, "mean_difference": 0.333, "mean_absolute_difference_as_percent_of_the_mean_size": 7.8, "mean_absolute_difference_in_changes_between_members_as_percent_of_their_mean_size": 2.8}}}, {"quantity": "the mean surface stress, in N/m", "methods_and_checks": ["Single points, in VASP unless another code is named, on r²SCAN+rVV10 structures that the learned potential PET-MAD searched, at 0 K with static nuclei. One-shot HSE06 is HSE06's energy and levels on r²SCAN+rVV10's orbitals, without self-consistency. It hasn't been checked against measurements. A search with twice the effort, from another seed, found a lower form, by over 0.02 J/m², in 3 of 34 films with an ending or moved ions that keep their phase. The largest gain was 0.09 J/m², or 8% of their mean surface energy. The records give the forms so found, but a film with no such start may have missed as much."], "members": [{"member": "2 × (H2O taken up) on each face", "r²SCAN+rVV10": 0.23}, {"member": "5 × (H2O taken up) on each face", "note": "Some of its molecules are on no cation, and its levels depend on how those are turned, so they aren't compared.", "r²SCAN+rVV10": 0.69}, {"member": "2 × (HF taken up) on each face", "r²SCAN+rVV10": -2.39}]}]}